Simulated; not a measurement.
{"formula": "Ga2GeSe", "space_group": "I-42d", "property": "point defect", "of": {"defect": "Mg on Ga's site"}, "method": {"name": "HSE06 supercell at one k-point, with the atoms held where r²SCAN left them after a search in PBEsol, and corrected for its size", "program": "VASP 6.6.1, with our DFT code for the band gap and the permittivities, and pydefect 0.10.1 for the correction", "known_error": "Only two deep acceptors' levels were checked, which were 0.06 and 0.13 eV deeper than measured."}, "notes": ["Charges from +1 to −1 were calculated, in a supercell of 48 atoms whose images lie 10.7 Å apart. There, at one mean-value k-point, away from Γ, VASP relaxed seven defect structures with PBEsol, and then, with r²SCAN, the best at each charge that the defect held. A relaxation stops, often at its first step in the second functional, once it is predicted to gain under 4 meV more in the first or 8 meV in the second, and that gain is counted. One that runs out of steps may have up to 50 meV left. The size correction (after Kumagai and Oba) uses a static permittivity of 15.5 to 16.4 by axis.", "Only the nearest neighbours are listed, so longer bonds may be left out."], "caution": "Some of these results are doubtful; see the notes after them.", "structure": {"cell": {"a": 5.728, "c": 11.579}, "sites": [["Ga", "8d", 0.2283, 0.25, 0.125], ["Ge", "4a", 0, 0, 0], ["Se", "4b", 0, 0, 0.5]], "relaxed_in": "r²SCAN", "starting_structure": "a calculated one from the Alexandria database"}, "values": {"host_band_gap_eV": 1.2, "stable_charges": [0, -1], "further_charges_may_be_stable": true, "transition_levels": [{"charges": "0/-1", "above_valence_band_eV": 0.49, "below_conduction_band_eV": 0.71}]}, "ground_state": {"method": "r²SCAN", "program": "our DFT code", "energy_above_hull_meV_per_atom": 0, "magnetic_order": "none"}, "notes_on_the_results": {"notes": ["VASP then ran HSE06 on three of the defect's structures and on the perfect cell, with the atoms held. Those are the states that were stable in r²SCAN or might become so, and the hybrid hasn't tested any other charge. The valence-band top is the perfect cell's highest level, moved by r²SCAN's step from its k-point to the true top, and the gap of 1.2 eV is HSE06's by our DFT code.", "A carrier is widely spread in the hybrid. In so small a cell its exchange with itself and the size correction then make its level too deep, so that isn't settled.", "A charge of +1 isn't counted, since its last carriers are probably the band's own, which only so small a cell holds near the defect.", "As the Fermi level rises through the gap, the defect's charge seems to go from +1 to 0, then −1. (+1/0) isn't settled, and came out 0.08 eV above the valence-band top and 1.12 eV below the conduction-band bottom. (0/−1) lies 0.49 eV above the valence-band top and 0.71 eV below the conduction-band bottom.", "Counting from the valence-band top, the study from r²SCAN's energies, in the same gap, has (0/−1) at 0.29 eV.", "At a charge of −1, it has 2 Ge at 2.55 Å and 2 Se at 2.57 Å, where Ga had 2 Ge at 2.42 Å and 2 Se at 2.56 Å, and lies 0.3 Å off the site. At a charge of 0, with one unpaired electron and 50% of the atoms' spin on two Ge, it has 2 Se at 2.57 Å and 2 Ge at 2.57 to 2.65 Å, where Ga had 2 Ge at 2.42 Å and 2 Se at 2.56 Å, and lies 0.3 Å off the site. At a charge of +1, it has 2 Se at 2.56 Å and 2 Ge at 2.59 to 2.78 Å, where Ga had 2 Ge at 2.42 Å and 2 Se at 2.56 Å, and lies 0.3 Å off the site.", "At a charge of +1 and 0 a carrier has a wide orbital, which in so small a cell gains up to 0.11 eV too much by exchange with itself, so it may be bound that much less.", "The remaining notes are on the crystal's structure and ground state.", "At its size, the gap in r²SCAN is typically 20 to 40% too narrow, by our tests, and can be under half the real one."]}, "run_times": {"this_property": ["Our DFT code, r²SCAN single point (8 atoms, 75 k-points): 15 s on 4 vCPUs (Intel Xeon).", "Our DFT code, HSE06 single point with band energies (8 atoms, 75 k-points, bands at 1 k-point): 26 s on 16 vCPUs (AMD EPYC).", "Our DFT code, r²SCAN single point with band energies (8 atoms, 5×5×5 k-mesh, bands at 4 k-points): 10 s on 4 vCPUs (AMD EPYC).", "Our DFT code, r²SCAN DFPT Γ-point phonons, permittivity and Born charges with their ground state (8 atoms, 147 k-points, further k-points of its own for the field's response): 79 s on 16 vCPUs (AMD EPYC).", "pydefect, finite-size charge corrections, 8 runs: 2 to 3 s each on 4 vCPUs, summing to 21 s.", "Its runs, timed or not, include those on the perfect crystal, and the semilocal search for the defect's structures."]}}